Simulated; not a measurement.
{"formula": "CuSnIrS4", "space_group": "Imma", "property": "effective masses", "method": {"name": "r²SCAN without spin–orbit coupling or phonons, as the bare bands' conductivity masses, averaged over each edge's carriers at 300 K", "program": "The DFT code and BoltzTraP2 26.3.1"}, "notes": ["A carrier's mass is the harmonic mean over directions.", "The distance to the next band is the least at one k-point, among the states within 0.1 eV of the edge.", "Coordinates of k are in the reciprocal axes of the conventional cell.", "The remaining notes are on the crystal's structure and ground state.", "r²SCAN puts Cu's and Ag's filled d levels too high, so such a compound's gap is typically 0.6 to 1.1 eV too narrow, and can close."], "caution": "Some of these results are doubtful; see the notes after them.", "values": {"electron_mass_mₑ": 0.5, "electron_masses_by_direction_mₑ": {"along a": 0.45, "along c": 0.46, "along b": 0.6}, "electron_density_of_states_mass_mₑ": 0.48, "effective_density_of_conduction_states_at_300_K_per_cm3": 8.3e+18, "conduction_bottom_at": "Γ", "distance_to_the_next_conduction_band_eV": 0.28, "hole_mass_mₑ": 0.84, "hole_masses_by_direction_mₑ": {"along b": 0.35, "along c": 2.3, "along a": 3.9}, "hole_density_of_states_mass_mₑ": 1.9, "effective_density_of_valence_states_at_300_K_per_cm3": 6.6e+19, "valence_top_at": "near k = (0, 0, 0.29)", "distance_to_the_next_valence_band_eV": 0.11}, "structure": {"cell": {"a": 7.199, "b": 7.225, "c": 10.12}, "sites": [["Cu", "4e", 0, 0.25, 0.6223], ["Sn", "4c", 0.25, 0.25, 0.25], ["Ir", "4a", 0, 0, 0], ["S", "8h", 0, 0.0011, 0.7647], ["S", "8i", 0.2207, 0.25, 0.0003]], "relaxed_in": "r²SCAN", "starting_structure": "a calculated one from the Alexandria database"}, "ground_state": {"method": "r²SCAN", "program": "dft", "energy_above_hull_meV_per_atom": 0, "magnetic_order": "none"}, "notes_on_the_results": {"notes": ["HSE06 puts the valence top at Γ, so the holes' masses may differ from these.", "The gap of these bands, 0.92 eV, is well under HSE06's with spin–orbit coupling, 1.55, so their edges may be other states than the real ones, or have other shapes."], "on_the_method": {"known_error": "These bands' gap is far from HSE06's, which our tests don't cover, and a light band's mass can then be off by a factor of two or more."}}, "run_times": {"this_property": ["r²SCAN single point with band energies, 2 runs (14 atoms, 108 k-points): 14 s (bands at 1 k-point) and 22 s (bands at 38 k-points) on 4 vCPUs (AMD EPYC).", "r²SCAN single point with band energies, 5 runs (14 atoms, 108 k-points): from 17 s (bands at 232 k-points) to 26 s (bands at 320 k-points) on 16 vCPUs (AMD EPYC), summing to 1.8 min.", "BoltzTraP2, band interpolation and Boltzmann transport (14 atoms, 7 bands, 742 irreducible k-points): 27 s on 4 vCPUs (Intel Xeon).", "Together these used 33 vCPU-minutes."]}}